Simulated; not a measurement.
{"formula": "TaSn", "space_group": "P2_13", "property": "electric field gradients and quadrupole couplings", "method": {"name": "r²SCAN", "program": "dft", "known_error": "In our tests on 74 crystals, 83 quadrupole couplings of various elements lay typically 10% from the measured ones, and within 25% four times in five, though small ones can be far off."}, "notes": ["The gradients are for atoms at rest. Vzz is the tensor's principal value of largest size. A coupling is the size of eQVzz/h, for the isotope's tabulated quadrupole moment Q (Stone, IAEA, INDC(NDS)-0833, 2021).", "Spin–orbit coupling is left out, which can move the gradients at and beside Ta and Sn. In our tests it moved some heavy elements' by next to nothing, and Bi's in Bi₂Se₃ by over half.", "The remaining notes are on the crystal's structure and ground state.", "r²SCAN puts grey tin, the reference for Sn, about 0.1 eV per atom too far below white tin, the metal (against the real difference in Mehl et al., arXiv:2010.07168). So a metal's formation energy can be about 0.1 eV too high for each Sn atom, as our fit to measured intermetallics also finds, with a wide scatter. That changes its energy above the hull only where elemental Sn is a competing phase."], "caution": "Some of these results are doubtful; see the notes after them.", "values": {"sites": {"Ta": {"Vzz_1e21_V_per_m2": 0.86, "asymmetry": 0.0, "Vzz_axis": "along ⟨111⟩ (towards a neighbouring Sn)", "isotope": "181Ta", "quadrupole_coupling_size_MHz": 66.2, "highest_NQR_line_MHz": 14.2}, "Sn": {"Vzz_1e21_V_per_m2": -11.9, "asymmetry": 0.0}}}, "structure": {"cell": {"a": 5.419}, "sites": [["Ta", "4a", 0.1104, 0.1104, 0.1104], ["Sn", "4a", 0.4034, 0.4034, 0.4034]], "relaxed_in": "r²SCAN", "starting_structure": "a calculated one from the Alexandria database"}, "ground_state": {"method": "r²SCAN", "program": "dft", "energy_above_hull_meV_per_atom": 109, "magnetic_order": "none"}, "notes_on_the_results": {"notes": ["At Ta, a coarser mesh of k-points changes the gradient by 9%.", "Among the atoms of Ta, Vzz lies along 4 different directions.", "By Löwdin's projections, Ta's d orbitals hold 4.18 electrons, and dxy + dx²−y² − (dxz + dyz)/2 − dz² is +0.03, with z along the axis of Vzz. These counts move charge from anions to cations, so they compare only between sites with like neighbours, and to about 0.03 electron. A positive imbalance makes Vzz more positive, but uneven p orbitals, which aren't counted, often outweigh it.", "At Sn, a coarser mesh of k-points may change the gradient by up to a quarter, or by 0.04 × 10²¹ V/m² where it is small."]}, "run_times": {"this_property": ["r²SCAN single point with electric field gradients (8 atoms, 2,662 k-points): 12 s on 16 vCPUs (Intel Xeon).", "r²SCAN single point with electric field gradients (8 atoms, 1,372 k-points): 43 s on 4 vCPUs (Intel Xeon).", "r²SCAN single point (8 atoms, 9×9×9 k-mesh): 22 s on 4 vCPUs (Intel Xeon).", "Together these used 7.5 vCPU-minutes."]}}